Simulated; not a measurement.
{"formula": "AlS", "space_group": "Imm2", "property": "band gap", "method": {"name": "HSE06, without phonons or spin–orbit coupling, but for the values that name the coupling", "program": "dft", "known_error": "In our tests on 150 semiconductors to which it gave 1 to 4 eV, HSE06 missed the measured gap by 0.3 eV on average, and was up to about 1 eV too narrow in ionic ones."}, "notes": ["HSE06's band edges were sought on its k-mesh, at points where the ground state's bands lie at or near their edges, and where its own levels pointed to a narrower gap. So a place that symmetry doesn't fix is usually taken from those bands, and is only rough.", "Coordinates of k are in the reciprocal axes of the conventional cell."], "caution": "The crystal's structure or ground state is in some doubt; see the notes after the results.", "values": {"band_gap_eV": 2.23, "gap_type": "indirect", "valence_top_at": "near k = (0.12, 0.79, 0)", "conduction_bottom_at": "near k = (0.39, 0, 0)", "least_direct_gap_eV": 3.03, "least_direct_gap_at": "near k = (0, 0.7, 0)", "band_gap_with_spin_orbit_eV": 2.22}, "structure": {"cell": {"a": 3.609, "b": 8.693, "c": 5.971}, "sites": [["Al", "4d", 0, 0.1493, 0], ["S", "4d", 0, 0.2081, 0.3846]], "relaxed_in": "r²SCAN", "starting_structure": "a calculated one from the Alexandria database"}, "ground_state": {"method": "r²SCAN", "program": "dft", "energy_above_hull_meV_per_atom": 74, "band_gap_eV": 1.74, "magnetic_order": "none"}, "notes_on_the_results": {"notes": ["The gap with spin–orbit coupling is HSE06's, less the 0.01 eV that the coupling takes from the gap in r²SCAN on this structure.", "The remaining notes are on the crystal's structure and ground state.", "Another structure of this formula, one built by analogy with a form of GaS, in space group P6_3/mmc, lies 56 meV per atom below the crystal."]}, "run_times": {"this_property": ["HSE06 single point with band energies (4 atoms, 128 k-points, bands at 3 k-points): 11 s on 16 vCPUs (Intel Xeon).", "r²SCAN+SOC single point with band energies (4 atoms, 128 k-points, with a search for the band edges over many further k-points): 8 s on 16 vCPUs (Intel Xeon).", "Together these used 5.1 vCPU-minutes.", "Of these, the runs added for a study of the band edges with spin–orbit coupling (methods run: r²SCAN+SOC) used 2.1 vCPU-minutes.", "A calculation may also rest on runs that weren't added for it."]}}